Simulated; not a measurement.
{"formula": "LaMg2", "space_group": "Fd-3m", "property": "surface energy and work function", "of": {"face": "(1 0 0)", "terminations": ["La, with 2 Mg at 1.10 Å beneath it as cut", "2 Mg, with La at 1.10 Å beneath it as cut"]}, "method": {"name": "r²SCAN on a slab", "program": "dft", "known_error": "In our r²SCAN tests, work functions were 0.2 eV too low on average and up to 0.7 (37 faces of 16 crystals), and five elements' mean surface energies within 21% of measurement; compounds' are untested."}, "notes": ["The surface stress is rough: in our test on one face of a metal, it went from 0.8 to 1.9 N/m with the mesh and the thickness.", "The cut breaks 25.9 La–Mg (3.65 Å), 10.3 Mg–Mg (3.11 Å) and 5.2 La–La (3.81 Å) bonds per nm², for the two new faces together.", "The slab's two sides differ, so its energy and stress are their means, and any pair of numbers is in the order of the terminations.", "The slab is bare and stoichiometric. A learned potential (PET-OMat) chose its cut and starting positions, from which r²SCAN relaxed it, with its middle held. A reconstruction may have been missed, and no other thickness was tried."], "values": {"mean_surface_energy_J_per_m2": 0.94, "work_function_eV": [2.86, 3.45], "mean_tensile_surface_stress_averaged_over_directions_N_per_m": 0.4, "outer_atoms_move_out_from_slab_middle_A": [{"La": -0.34}, {"Mg": -0.14}]}, "structure": {"origin_choice": 2, "cell": {"a": 8.793}, "sites": [["La", "8a", 0.125, 0.125, 0.125], ["Mg", "16d", 0.5, 0.5, 0.5]], "relaxed_in": "r²SCAN", "starting_structure": "a measured one from the Crystallography Open Database", "slab": {"atoms": 24, "thickness_A": 17.6, "surface_cell": {"a": 6.22, "b": 6.22, "gamma": 90.0}}}, "ground_state": {"method": "r²SCAN", "program": "dft", "energy_above_hull_meV_per_atom": 0, "magnetic_order": "none"}, "notes_on_the_results": {"notes": ["Another cut of this face gives 0.91 J/m²."]}, "run_times": {"this_property": ["The learned potential PET-OMat, first guess at the structure, which DFT may not use (6 atoms): 8 s on 4 vCPUs (Intel Xeon).", "The learned potential PET-OMat, screening and relaxations of candidate slabs, 4 runs (at most 112 atoms): from 31 s (1 face) to 94 s (7 faces) on 16 vCPUs (AMD EPYC), summing to 3.6 min.", "r²SCAN relaxation in a fixed cell, 7 runs (cell with vacuum): from 21 s (18 atoms, 36 k-points, 4 steps) to 97 s (36 atoms, 24 k-points, 4 steps) on 16 vCPUs (AMD EPYC), summing to 7.2 min.", "r²SCAN single point, 9 runs: from 19 s (18 atoms, 81 k-points, cell with vacuum) to 1.9 min (36 atoms, 54 k-points, cell with vacuum) on 16 vCPUs (AMD EPYC), summing to 9.1 min.", "r²SCAN single point, 3 runs (6 atoms): from 36 s (1,053 k-points) to 48 s (1,323 k-points) on 4 vCPUs (AMD EPYC), summing to 2.0 min.", "Together these used 5.5 vCPU-hours.", "These runs were for 7 cuts of its faces together."]}}